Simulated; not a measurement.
{"formula": "RbLaMnWO6", "space_group": "P2_1", "property": "effective masses", "method": {"name": "r²SCAN+U without spin–orbit coupling or phonons, as the bare bands' conductivity masses, averaged over each edge's carriers at 300 K", "program": "The DFT code and BoltzTraP2 26.3.1"}, "notes": ["A carrier's mass is the harmonic mean over directions.", "The distance to the next band is the least at one k-point, among the states within 0.1 eV of the edge.", "Spin–orbit coupling on its heavy atoms can change the masses markedly.", "The moments are held in their order, which a real crystal may have lost at 300 K. Another order, even of nearly the same energy, can halve or double a heavy mass.", "These masses can depend strongly on the U, and with the same U two codes differed by a quarter in one of our tests. Real carriers in such a crystal may hop as small polarons, which are left out.", "The remaining notes are on the crystal's structure and ground state.", "In our tests on oxides of divalent Mn or Ni, the gap in r²SCAN with a U was mostly too narrow, by up to 1.8 eV.", "r²SCAN+U can choose the wrong magnetic order, or give one to a crystal that really has none."], "caution": "Some of these results are doubtful; see the notes after them.", "structure": {"cell": {"a": 5.712, "b": 5.689, "c": 8.211, "beta": 90.41}, "sites": [["Rb", "2a", 0.2427, 0, -0.0004], ["La", "2a", 0.2416, 0.0173, 0.4988], ["Mn", "2a", 0.2564, 0.5055, 0.7546], ["W", "2a", 0.2445, 0.5031, 0.2526], ["O", "2a", -0.0054, 0.2308, 0.7428], ["O", "2a", 0.0268, 0.2515, 0.2555], ["O", "2a", 0.1869, 0.4928, 0.497], ["O", "2a", 0.2784, 0.5024, 0.03], ["O", "2a", 0.4762, 0.7448, 0.3039], ["O", "2a", 0.5064, 0.7761, 0.6959]], "relaxed_in": "r²SCAN+U (U = 1.7 eV on Mn and 3 eV on W)", "starting_structure": "a calculated one from the Materials Project"}, "values": {"electron_mass_mₑ": 2.4, "electron_masses_by_direction_mₑ": {"along b": 1.1, "along a": 2.8, "along c": 36}, "electron_density_of_states_mass_mₑ": 3.1, "effective_density_of_conduction_states_at_300_K_per_cm3": 1.4e+20, "distance_to_the_next_conduction_band_of_its_spin_eV": 0.08, "hole_mass_mₑ": 7.4, "hole_masses_by_direction_mₑ": {"at 13° from [101]": 5.0, "along b": 7.2, "at 22° from a": 15}, "hole_density_of_states_mass_mₑ": 11, "effective_density_of_valence_states_at_300_K_per_cm3": 8.8e+20, "distance_to_the_next_valence_band_of_its_spin_eV": 0.0}, "ground_state": {"method": "r²SCAN+U", "program": "dft", "energy_above_hull_meV_per_atom": 0, "magnetic_order": "antiferromagnetic"}, "notes_on_the_results": {"notes": ["The magnetic cell is twice as large as the crystal's primitive cell. That folds the bands, so the next band can be the same one, brought from another wavevector.", "The remaining notes are on the crystal's structure and ground state.", "In rougher runs, whose k-points may differ, another magnetic order lies only 1.5 meV per Mn above the one that is given, and has a gap in r²SCAN+U that is about 0.3 eV narrower."], "on_the_method": {"known_error": "We have no test on magnets or on bands as narrow as its holes', whose masses depend strongly on the functional and the U, and whose real carriers often hop as small polarons."}}, "run_times": {"this_property": ["r²SCAN+U single point with band energies, 5 runs (40 atoms, 80 k-points, spin-polarised): from 2.8 min (bands at 35 k-points) to 13 min (bands at 320 k-points) on 16 vCPUs, summing to 43 min.", "BoltzTraP2, band interpolation and Boltzmann transport (40 atoms, 20 bands, 481 irreducible k-points): 9 s on 4 vCPUs (AMD EPYC).", "Together these used 12 vCPU-hours."]}}